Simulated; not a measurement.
{"formula": "K2PbGeO4", "space_group": "Pmn2_1", "property": "electric field gradients and quadrupole couplings", "method": {"name": "r²SCAN", "program": "dft", "known_error": "In our tests on 74 crystals, 83 quadrupole couplings of various elements lay typically 10% from the measured ones, and within 25% four times in five, though small ones can be far off."}, "notes": ["The gradients are for atoms at rest. Vzz is the tensor's principal value of largest size. A coupling is the size of eQVzz/h, for the isotope's tabulated quadrupole moment Q (Stone, IAEA, INDC(NDS)-0833, 2021). A site's number counts its element's sites in the structure's order.", "Spin–orbit coupling is left out, which can move the gradients at and beside Pb. In our tests it moved some heavy elements' by next to nothing, and Bi's in Bi₂Se₃ by over half.", "We haven't compared a gradient at Pb with measurement, so the known error doesn't cover it.", "The remaining notes are on the crystal's structure and ground state.", "The gap in r²SCAN is typically 20 to 30% too narrow, by our tests.", "With spin–orbit coupling a gap in r²SCAN is usually too narrow, so it needn't be nearer the real one than the gap without."], "caution": "Some of these results are doubtful; see the notes after them.", "values": {"sites": {"K": {"Vzz_1e21_V_per_m2": 2.11, "asymmetry": 0.93, "Vzz_axis": "at 64° to its shortest bond (to O)", "isotope": "39K", "quadrupole_coupling_size_MHz": 3.08, "highest_NQR_line_MHz": 1.75}, "Pb": {"Vzz_1e21_V_per_m2": -38.8, "asymmetry": 0.7}, "Ge": {"Vzz_1e21_V_per_m2": -6.09, "asymmetry": 0.71, "isotope": "73Ge", "quadrupole_coupling_size_MHz": 28.9, "highest_NQR_line_MHz": 4.61}, "O1": {"Vzz_1e21_V_per_m2": 9.16, "asymmetry": 0.59, "isotope": "17O", "quadrupole_coupling_size_MHz": 5.67, "highest_NQR_line_MHz": 1.61}, "O2": {"Vzz_1e21_V_per_m2": 10.1, "asymmetry": 0.44, "isotope": "17O", "quadrupole_coupling_size_MHz": 6.27, "highest_NQR_line_MHz": 1.82}, "O3": {"Vzz_1e21_V_per_m2": 9.18, "asymmetry": 0.16, "isotope": "17O", "quadrupole_coupling_size_MHz": 5.68, "highest_NQR_line_MHz": 1.7}}}, "structure": {"cell": {"a": 8.015, "b": 6.603, "c": 5.605}, "sites": [["K", "4b", 0.2408, 0.1852, 0], ["Pb", "2a", 0, 0.7091, 0.0036], ["Ge", "2a", 0, 0.3521, 0.5261], ["O", "2a", 0, 0.4152, 0.8376], ["O", "2a", 0, 0.5879, 0.3701], ["O", "4b", 0.1843, 0.216, 0.4763]], "relaxed_in": "r²SCAN", "starting_structure": "a calculated one from the Alexandria database"}, "ground_state": {"method": "r²SCAN", "program": "dft", "energy_above_hull_meV_per_atom": 31, "magnetic_order": "none"}, "notes_on_the_results": {"notes": ["Where the asymmetry is near 1, Vzz's sign and axis say little."]}, "run_times": {"this_property": ["r²SCAN single point with electric field gradients (16 atoms, 144 k-points): 49 s on 4 vCPUs (Intel Xeon)."]}}